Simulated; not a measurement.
{"step": "Rh(C2H4)2(acac)* → Rh(CH3C(O)CHC(CH2)O)(C2H4)2* + H*", "covered_by": "H*, 20 in the cell, or 11.2 a nm²", "abbreviations": {"acac": "acetylacetonate, C5H7O2"}, "face": "Rh(211)", "about": "Part of a network of reactions for the thermal atomic layer deposition of Rh on itself. The slab was cut from the crystal at rev-vdW-DF2's lattice (a = 3.811 Å), and is 8.4 Å thick, with its lowest 50% of atoms held. It has (111) terraces three atoms wide, between (100) steps. In rev-vdW-DF2's tests of this slab with Cl, CO and an adatom, a finer k-mesh than the energies' moved an energy of adsorption by up to 0.02 eV (1.3%), a wider cell (where the site was the same) by 0.006 eV (0.4%), and more held layers by 0.03 eV (1.7%), where the percentages are of those energies' mean size. The clean slab has no moment in rev-vdW-DF2, but r²SCAN+rVV10 has a magnetic state that is 2 meV an atom lower, which isn't used.", "method": "Plane-wave PAW DFT in our DFT code. rev-vdW-DF2 made the structures and vibrations, from starts that learned potentials proposed, and r²SCAN+rVV10, optB88-vdW and RPBE are single points on those structures. optB88-vdW is close kin to rev-vdW-DF2, so their agreement shows little. RPBE has no dispersion, so it binds large fragments too weakly, to the slab and to each other. A star marks what is adsorbed. Energies are electronic, with no zero-point energy unless they say so. PET-MAD ran with D3 dispersion. The slab is Rh120, with its lowest 60 atoms held, in a cell of 1.78 nm² by 27.5 Å, with a dipole correction. Its k-mesh is 2×2 shifted for structures and 2×2 shifted for energies, which are extrapolated from a Gaussian smearing of 0.2 eV. Each energy had a search for lower electronic states. rev-vdW-DF2's also tested for a magnet, and the other methods have spin only where it found one. In a bond or a structure the slab's atoms are marked (s) and the layer's (l), and z is from the slab's highest atom under the layer alone. Atoms count as bonded within 1.22 times the sum of their covalent radii plus 0.1 Å, and hollows of different stacking aren't told apart. Wavenumbers are with the slab held still, so by the reduced mass the stretch of a bond to one of its atoms is too low, by up to about half where that atom is much the lighter. The layer is held still too, so the stretch of a heavy atom's bond to one of its light atoms can be several times too low. The layer's copies are spectators, and whatever the equation names is added to them. Every structure has that same count, which stay whole on the slab but are arranged anew, and its energy is taken against the layer alone, as its own search arranged it, which needn't be the lowest way. What is added can squeeze the spectators into the rest of a small cell, which can cost more than on a wide face at this coverage. Only a metal atom that is added, bare or in a complex, may bond to spectators, and not if one of its ligands is their like. Any other bond to one counts as another species, and so as another step. Whether such a layer would form, or last at a process's temperature, isn't tested here. Each reactant and product is at its lowest found, in a cell of its own with the whole layer. But Rh(C2H4)2(acac)* was sought by landing the free molecule, so a lower form may lie behind a barrier. A path may pass through such a form, and the values still count from the given one.", "the_layer_alone_in_rev-vdW-DF2": {"copies_by_their_bonds": {"H to 2 Rh": 10, "H to 3 Rh": 10}}, "search": "The learned potential PET-MAD began 18 scans and 40 guesses with the bonds half made, tried tops in 64 further arrangements of the spectators, and refined the lowest. DFT tried 3 of its lowest paths, and a lower one may exist. Moves between sites, of the spectators too, are taken to be faster than the step.", "known_errors": ["Against 15 barriers of small molecules on Ru, Rh, Ir and NiAl, derived from measurements (three are those of functionals that match molecular beams, one of them RPBE), the mean absolute error was 0.41 eV (46% of the mean size) in rev-vdW-DF2, 0.50 (55%) in r²SCAN+rVV10, 0.35 (39%) in optB88-vdW and 0.16 (18%) in RPBE. On average rev-vdW-DF2 put the 7 from the gas 0.56 eV (77%) too low, the 5 splittings on the surface 0.29 eV (31%) too low and the 3 recombinations 0.28 eV (22%) too high. In rev-vdW-DF2, 29 differences between them of over 0.2 eV (0.87 on average) were 58% off, and 86% had the right sign. So rev-vdW-DF2 missed our pass mark (0.2 eV and 25%, with differences under 50% off and 85% right in sign). RPBE met it. Trends between faces are barely tested. No measured case had a halogen, a precursor or a large ligand, or was on Mo or a silicide.", "In all 26 whole reactions that were checked against tabulated enthalpies (of metal halides, carbonyls and RuO₄), all four methods put the way from the gaseous precursor to the film too far uphill, by a mean 1.6 to 1.9 eV a molecule (47% to 57% of the mean size). Their spread doesn't show this error, and how it's shared among the steps is unknown.", "That check is of clean faces. Among spectators only two values were checked, water's binding among O on Ru and CO's barrier to burning among O on Rh (with 0.44 of a layer, against the measured 0.5), and the mean absolute error was 0.18 eV (20% of the mean size) in rev-vdW-DF2, 0.33 (37%) in r²SCAN+rVV10, 0.18 (21%) in optB88-vdW and 0.27 (30%) in RPBE. These are too few for a pass.", "A lower arrangement may exist. A fragment that is no step's reactant has seldom had such a start.", "Of 161 random states and tops on covered faces, a search twice as long from another seed found one lower by over 0.1 eV for 29 (18%), by 1.12 eV at most, and only a higher one for 25. It found one for 1 of the 2 that had none.", "In 14 random cases with no spin in the narrower cells, VASP's r²SCAN+rVV10 gave the saddles' heights over their two ends within 0.008 eV of this program's on average (1.0% of their mean size), and 0.04 eV at worst."], "outcome": "The top is a saddle that was converged on DFT's forces, with a negative curvature along its mode. DFT relaxations from its two sides gave the structures before and after it. Those could stop at 0.05 eV/Å, so either may be a shelf and no true minimum.", "top_above_the_reactants_eV": {"covered": {"rev-vdW-DF2": 0.38, "r²SCAN+rVV10": 0.3, "optB88-vdW": 0.46, "RPBE": 0.71, "range": "0.41 eV, 89% of their mean size (0.16 eV without RPBE)"}, "clean": {"rev-vdW-DF2": 0.34, "r²SCAN+rVV10": 0.31, "optB88-vdW": 0.42, "RPBE": 0.48}}, "top_above_the_free_molecule_eV": {"covered": {"rev-vdW-DF2": -1.6, "r²SCAN+rVV10": -2.38, "optB88-vdW": -1.51, "RPBE": 1.41, "range": "3.79 eV, 220% of their mean size (0.87 eV without RPBE)", "signs": "differ, but only by RPBE's"}, "clean": {"rev-vdW-DF2": -2.42, "r²SCAN+rVV10": -3.07, "optB88-vdW": -2.34, "RPBE": 0.44}}, "rise_of_the_top_from_the_clean_face_eV": {"rev-vdW-DF2": 0.82, "r²SCAN+rVV10": 0.68, "optB88-vdW": 0.83, "RPBE": 0.98, "range": "0.30 eV, 36% of their mean size (0.15 eV without RPBE)", "signs": "agree"}, "rates": {"about": "By transition-state theory, at kT/h over the highest in free energy of the top and the two sides, with no tunnelling, diffusion or count of equivalent paths. Where two fragments meet, a constant is per site, and is to be multiplied by both coverages. The adsorbate's atoms vibrate harmonically on a rigid slab, with imaginary modes and those under 50 cm⁻¹ raised to that, which understates the entropy of what is loosely bound. They leave out the layer's own vibrations and the entropy of its arrangements. The products apart have no energy here, so no rise to them is counted.", "°C": [200, 300, 400], "forward": {"rev-vdW-DF2_zero_point_change_to_the_top_eV": -0.13, "rev-vdW-DF2_prefactor_over_the_top_at_300_°C_per_s": "2.4e+12", "log10_rate_constant_per_s": {"rev-vdW-DF2": [9.6, 10.1, 10.5], "r²SCAN+rVV10": [10.5, 10.8, 11.1], "optB88-vdW": [8.8, 9.4, 9.9], "RPBE": [6.1, 7.2, 8.0], "range": [4.4, 3.6, 3.1], "range_without_RPBE": [1.7, 1.4, 1.2]}}, "from_the_gas": {"about": "Of an ideal gas that is trapped at every collision, and then either leaves or takes this step, on 15 sites a nm². It assumes a free way to where the path begins, which may be a ready hole in the layer, so the real chance may be orders of magnitude lower.", "collisions_per_site_and_s_at_10_Pa": [5000.0, 4600.0, 4200.0], "log10_chance_per_collision_if_the_way_in_is_free": {"rev-vdW-DF2": [0.0, 0.0, 0.0], "r²SCAN+rVV10": [0.0, 0.0, 0.0], "optB88-vdW": [0.0, 0.0, 0.0], "RPBE": [-21.0, -18.5, -16.7], "range": [21.0, 18.5, 16.7], "range_without_RPBE": [0.0, 0.0, 0.0]}}}, "in_rev-vdW-DF2": {"apart": {"Rh(C2H4)2(acac)*": "Rh to 1 Rh; C to 1 Rh (×3); O to 1 Rh", "H*": "H to 2 Rh"}, "along_the_path": {"before": {"eV_against_the_top_on_the_structures_mesh": -0.42, "parting_C14–H15_Å": 1.1, "bonded": "Rh to 1 Rh; O to 1 Rh (×2); C to 1 Rh (×2)"}, "top": {"eV_against_the_top_on_the_structures_mesh": 0.0, "parting_C14–H15_Å": 1.46, "bonded": "Rh to 1 Rh; C to 1 Rh (×3); H to 1 Rh; O to 1 Rh (×2)"}, "after": {"eV_against_the_top_on_the_structures_mesh": -0.55, "parting_C14–H15_Å": 2.38, "bonded": "Rh to 1 Rh; C to 1 Rh (×4); H to 3 Rh; O to 1 Rh (×2)"}}, "at_the_top": {"bonds_to_the_slab_Å": {"Rh1–Rh(s)": [2.93], "C14–Rh(s)": [2.27], "H15–Rh(s)": [1.66], "O19–Rh(s)": [2.2], "C20–Rh(s)": [2.14], "C22–Rh(s)": [2.23], "O27–Rh(s)": [2.1]}, "own_bonds_Å": {"Rh1–C2": 2.12, "Rh1–C5": 2.13, "C2–C5": 1.4, "Rh1–C8": 2.12, "Rh1–C11": 2.11, "C8–C11": 1.41, "C14–C18": 1.47, "Rh1–O19": 2.13, "C18–O19": 1.33, "C18–C20": 1.45, "C20–C22": 1.44, "C22–C23": 1.5, "Rh1–O27": 2.08, "C22–O27": 1.36}, "bader_charge_e": -0.15, "bader_charges_e": {"Rh1": 0.65, "C2": -0.07, "C5": -0.1, "C8": -0.1, "C11": -0.06, "C14": -0.11, "C18": 0.62, "O19": -1.06, "C20": -0.09, "C22": 0.52, "C23": 0.04, "O27": -1.02}, "work_function_eV": {"the_layer_alone": 5.7, "with_it": 4.58}, "wavenumbers_cm-1": "870i 43 54 73 77 79 92 115 140 164 186 210 215 247 252 266 275 302 322 366 388 396 411 414 429 463 485 515 546 605 664 684 722 803 809 816 848 868 887 894 920 932 958 961 984 988 1005 1061 1096 1114 1181 1188 1208 1212 1229 1260 1305 1356 1396 1400 1410 1417 1419 1437 1472 1490 1735 2923 2927 2971 2997 3001 3018 3023 3040 3055 3063 3079 3086 3107 3113", "to_the_nearest_spectators_Å": ["H7–H(l) 2.15", "H16–H(l) 2.29", "H7–H(l) 2.33"], "structure_Å": "Rh1 0.00 0.00 2.33; C2 -1.80 -0.47 3.35; H3 -1.64 -0.85 4.36; H4 -2.43 0.43 3.29; C5 -1.69 -1.30 2.23; H6 -1.42 -2.36 2.33; H7 -2.23 -1.05 1.32; C8 1.25 -1.62 2.90; H9 0.77 -2.59 2.83; H10 2.21 -1.54 2.37; C11 1.02 -0.77 4.00; H12 0.35 -1.08 4.81; H13 1.78 -0.03 4.28; C14 -1.93 3.78 1.54; H15 -2.67 4.18 0.35; H16 -2.88 3.33 1.83; H17 -1.73 4.73 2.06; C18 -0.83 2.81 1.63; O19 -1.16 1.54 1.42; C20 0.48 3.23 2.07; H21 0.53 4.23 2.51; C22 1.70 2.47 2.07; C23 2.95 3.06 2.67; H24 3.02 2.75 3.73; H25 2.95 4.15 2.61; H26 3.83 2.67 2.15; O27 1.74 1.11 2.02; Rh(s) 1.66 0.58 -0.02; Rh(s) -1.32 4.10 -0.62; Rh(s) -0.78 1.44 -0.74; Rh(s) 1.19 3.26 0.05; H(l) -4.16 -1.96 1.08; H(l) -5.01 3.36 0.98; H(l) -2.51 -3.07 0.19"}}, "notes": ["The two faces' tops are bound in unlike ways, so their difference includes a change of path.", "In RPBE the reactant lies above the free molecule at this structure, so barriers and rates from that state mean little there."], "doubts": ["The barrier to getting through the layer from the gas has no estimate here, and may be what limits this step."], "run_times": ["a search for a fragment's layers with the learned potential PET-MAD (162 atoms): 3,652 s on 16 vCPUs (AMD EPYC).", "anneals by molecular dynamics, and relaxations with a learned potential, and not DFT (140 atoms): 106 s on one shared H100.", "relaxations with a learned potential, and not DFT (140 atoms): 1 s on one shared H100.", "rev-vdW-DF2 relaxation of a slab in our DFT code, 4 runs (140 atoms): 114 to 231 s each on 16 vCPUs (AMD EPYC).", "rev-vdW-DF2 single point on a slab in our DFT code, with a search for lower electronic states, 4 runs (140 to 167 atoms): 77 to 1,601 s each on 16 vCPUs (AMD EPYC, Intel Xeon).", "a search for a fragment's poses with the learned potential PET-MAD (147 atoms): 2,095 s on 16 vCPUs (AMD EPYC).", "a search for a step's saddles with the learned potential PET-MAD, 2 runs (147 to 167 atoms): 1,754 to 2,336 s each on 16 vCPUs (AMD EPYC, Intel Xeon).", "a search for a fragment's poses among spectators with the learned potential PET-MAD (167 atoms): 1,694 s on 16 vCPUs (Intel Xeon).", "rev-vdW-DF2 search for a saddle and its ends in our DFT code, with the learned potential PET-MAD choosing the steps (167 atoms): 5,846 s on 16 vCPUs (Intel Xeon).", "r²SCAN+rVV10 single point on a slab in our DFT code, with a search for lower electronic states, 2 runs (140 to 167 atoms): 224 to 327 s each on 16 vCPUs (AMD EPYC).", "optB88-vdW single point on a slab in our DFT code, with a search for lower electronic states, 2 runs (140 to 167 atoms): 86 to 303 s each on 16 vCPUs (AMD EPYC, Intel Xeon).", "RPBE single point on a slab in our DFT code, with a search for lower electronic states, 2 runs (140 to 167 atoms): 63 to 292 s each on 16 vCPUs (AMD EPYC, Intel Xeon).", "rev-vdW-DF2 force constants of an adsorbate by finite differences in our DFT code, 5 runs (167 atoms): 2,703 to 5,129 s each on 16 vCPUs (Intel Xeon)."]}